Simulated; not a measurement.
{"formula": "SnO2", "space_group": "P4_2/mnm", "property": "a dopant's or impurity's charge states, levels and formation energy", "of": {"defect": "interstitial Ni"}, "series": ["Guests between the atoms in SnO2 (P4_2/mnm)", "Ni between the atoms in different crystals"], "results": {"r²SCAN": {"method": {"name": "r²SCAN supercell at one k-point, searched from several starting structures in PBEsol, corrected for its size, and set against HSE06's band edges, with the energies of the states that are stable or nearly so from a larger supercell of 144 atoms", "program": "VASP 6.6.1 for the supercells and the alignment of the band edges, and our DFT code for the host's permittivities, gap in HSE06 and competing phases, with our own scripts for the search, the relaxations and the size correction", "known_error": "As it's run here, against 10 measured levels of interstitials (all in Si or Ge), this method was 0.08 eV off on average, or 7% of the gap (18% at worst), where guessing mid-gap is 27% off. Any that it didn't find in the gap (2) count as at its edge. That passed our mark. The tests of the method as it's run here weren't blind: the calculation, and our rules for which values count, were refined after results on those cases had been seen, though nothing was fitted to them. Formation energies were checked only for 8 interstitial 3d metals in Si, and were 0.43 eV (16%) from measured ones on average, and mostly too low.", "formation_energies": "They are VASP's, all lowered by 0.18 eV, which is our DFT code's difference from it on single points at a charge of +2, each with its own elements. That is because VASP's PAW files here are lighter."}, "values": {"host_band_gap_in_HSE06_eV": 2.85, "stable_charges": [3, 2, 1], "further_charges_may_be_stable": true, "transition_levels": [{"charges": "+3/+2", "above_valence_band_eV": 0.82, "below_conduction_band_eV": 2.04}, {"charges": "+2/+1", "above_valence_band_eV": null, "below_conduction_band_eV": null}], "formation_energy_with_fermi_level_at_valence_band_top_eV": {"+4": -4.21, "+3": -4.25, "+2": -3.43, "+1": null}, "formation_energy_with_fermi_level_in_mid_gap_eV": -0.58, "growth_for_these_energies": {"favours_the_defect": "most", "chemical_potentials_from_elements_at_0_K_eV": {"Ni": 0.0}, "in_equilibrium_with": ["elemental Ni"]}, "unpaired_electrons": {"+3": 1, "+2": 2}, "capture_of_a_carrier": {"charge_before": 3, "captures": "electron", "zero_phonon_line_eV": 2.03, "relaxation_energy_eV": 0.92, "mean_phonon_energy_meV": 69, "huang_rhys_factor": 13.4, "classical_barrier_to_nonradiative_capture_eV": 0.33, "emission_peak_if_radiative_eV": 1.11, "emission_width_at_300_K_eV": 0.64}}, "bader_charges": {"method": "Bader's partition of r²SCAN's density in our DFT code, on VASP's structures and spins, in units of e. They are usually much smaller than formal charges.", "by_the_cell's_charge": {"+3": {"guest": 1.38, "nearest_neighbours": [{"element": "O", "count": 6, "mean_charge": -1.22, "in_the_perfect_crystal": -1.31}]}, "+2": {"guest": 1.2, "nearest_neighbours": [{"element": "O", "count": 6, "mean_charge": -1.29, "in_the_perfect_crystal": -1.31}]}}}, "second_code": {"method": "Our DFT code repeated the stable states in r²SCAN as single points on VASP's structures and spins, with its own PAW files and its own energies of the elements. It then searched each for a lower electronic state, with the spin free and the atoms held. The structures, the band edges, any change in a larger supercell and any hydrogen-like estimate are taken from the first calculation, so those aren't checked.", "levels_above_valence_band": {"(+3/+2)": {"VASP_eV": 0.82, "dft_eV": 0.89, "difference_as_percent_of_the_gap": 2.5}}, "formation_energy_from_the_elements_in_mid_gap": {"dft_eV": -0.58, "difference_as_percent": -44.5}, "search_by_charge": {"+3": "It found no state more than 0.05 eV lower.", "+2": "It found no state more than 0.05 eV lower."}}}, "HSE06": {"method": {"name": "HSE06 supercell at one k-point, with the atoms relaxed from where r²SCAN left them after a search in PBEsol, and also from where the other hybrid did, and corrected for its size, with r²SCAN's changes of energy in a larger supercell of 144 atoms", "program": "Our DFT code, after the semilocal runs in VASP 6.6.1, with our own scripts for the search, the relaxations and the size correction", "known_error": "As it's run here, against 9 measured levels of interstitials (all in Si or Ge), this method was 0.13 eV off on average, or 12% of the gap (28% at worst), where guessing mid-gap is 26% off. Any that it didn't find in the gap (2) count as at its edge. That missed our pass mark, since it lacked over a fifth of the levels. It gave no value for 1 more. The tests of the method as it's run here weren't blind: the calculation, and our rules for which values count, were refined after results on those cases had been seen, though nothing was fitted to them."}, "values": {"host_band_gap_eV": 2.86, "stable_charges": null, "transition_levels": [{"charges": "+3/+2", "above_valence_band_eV": 0.4, "below_conduction_band_eV": 2.46}, {"charges": "+2/+1", "above_valence_band_eV": null, "below_conduction_band_eV": null}, {"charges": "+1/0", "above_valence_band_eV": null, "below_conduction_band_eV": null}], "capture_of_a_carrier": {"charge_before": 3, "captures": "electron", "zero_phonon_line_eV": 2.46, "relaxation_energy_eV": 1.08, "mean_phonon_energy_meV": 76, "huang_rhys_factor": 14.3, "classical_barrier_to_nonradiative_capture_eV": 0.45, "emission_peak_if_radiative_eV": 1.39, "emission_width_at_300_K_eV": 0.71}}}, "DD-RSH-CAM": {"method": {"name": "DD-RSH-CAM supercell at one k-point, with the atoms relaxed from where r²SCAN left them after a search in PBEsol, and also from where the other hybrid did, and corrected for its size, with r²SCAN's changes of energy in a larger supercell of 144 atoms", "program": "Our DFT code, after the semilocal runs in VASP 6.6.1, with our own scripts for the search, the relaxations and the size correction", "known_error": "As it's run here, against 9 measured levels of interstitials (all in Si or Ge), this method was 0.23 eV off on average, or 20% of the gap (54% at worst), and mostly too high, where guessing mid-gap is 26% off. Any that it didn't find in the gap (2) count as at its edge. That missed our pass mark, since it lacked over a fifth of the levels. It gave no value for 1 more. The tests of the method as it's run here weren't blind: the calculation, and our rules for which values count, were refined after results on those cases had been seen, though nothing was fitted to them."}, "values": {"host_band_gap_eV": 4.14, "stable_charges": null, "transition_levels": [{"charges": "+3/+2", "above_valence_band_eV": 0.46, "below_conduction_band_eV": 3.68}, {"charges": "+2/+1", "above_valence_band_eV": null, "below_conduction_band_eV": null}, {"charges": "+1/0", "above_valence_band_eV": null, "below_conduction_band_eV": null}], "capture_of_a_carrier": {"charge_before": 3, "captures": "electron", "zero_phonon_line_eV": 3.68, "relaxation_energy_eV": 1.24, "mean_phonon_energy_meV": 80, "huang_rhys_factor": 15.4, "classical_barrier_to_nonradiative_capture_eV": 1.2, "emission_peak_if_radiative_eV": 2.44, "emission_width_at_300_K_eV": 0.78}}}}, "formation_energy_from_the_elements_in_mid_gap": {"about": "The guest comes from its element at 0 K, and any atom that it replaces returns to its own, so no compound limits their chemical potentials. The Fermi level is in the middle of HSE06's gap, and each method has its own lowest charge there. The elements have r²SCAN's structures and magnetic orders in each method, but for weak moments and moves worth under 0.05 eV, and any change that r²SCAN found in a larger supercell is added in each. Unless it's noted otherwise, the r²SCAN and rev-vdW-DF2 values are VASP's, shifted by our DFT code's difference from it on single points in r²SCAN. The HSE06 value comes from the same code and supercells as its levels, with no dispersion forces. The rev-vdW-DF2 value comes from single points in VASP on r²SCAN's structures and spins, at each charge within 0.5 eV of the lowest in r²SCAN. HSE06's and rev-vdW-DF2's formation energies haven't been checked against measurements.", "r²SCAN": {"program": "VASP, shifted towards our DFT code", "charge": 2, "energy_eV": -0.58}, "HSE06": {"no_value": "It isn't settled in this method."}, "rev-vdW-DF2": {"program": "VASP, shifted towards our DFT code", "charge": 2, "energy_eV": 0.17}, "agreement": {"on_the_sign": "they disagree", "spread_eV": 0.75, "spread_as_percent_of_the_mean_size": 200}}, "explaining_quantities": {"about": "These are for the first supercell, and the charges that came out stable, except those whose energy is only an estimate. Each functional relaxes from the last one's structure, and stops once it's predicted to gain under 8 meV more (16 in r²SCAN, after its first step), so distances may be a few hundredths of an Å off its own minimum, or still the last one's. One k-point can split bonds that should be equal, by as much as 6% for a soft centre in a narrow gap, and so a splitting of that size doesn't show a real distortion. A guest's move off its site may be false too. Orbitals are Kohn–Sham ones at the supercell's one k-point, which misses the band edges, and count from that functional's own valence-band top with no correction for the cell's charge, so they aren't transition levels. The nearest atoms needn't all be bonded.", "host_band_edges_on_r²SCAN's_structure_with_the_mean_potentials_aligned": {"r²SCAN": {"valence_band_top_eV": 0.0, "conduction_band_bottom_eV": 1.8}, "HSE06": {"valence_band_top_eV": -0.92, "conduction_band_bottom_eV": 1.93}}, "host_static_permittivity_in_r²SCAN_principal_values": [9.6, 12.0, 12.0], "r²SCAN": {"moments_and_shares": "within VASP's atomic spheres", "by_charge": {"+3": {"no_atom_moved_in_this_functional": true, "nearest_atoms_Å": {"O": [1.82, 1.82, 2.05, 2.05, 2.06, 2.06]}, "largest_move_of_a_host_atom_Å": 0.3, "the_cell's_moment_μB": 1, "moment_on_the_guest_μB": 0.83, "highest_filled_orbital": {"eV": -0.31, "percent_on_the_guest": 1}, "lowest_empty_orbital": {"eV": 0.86, "percent_on_the_guest": 53}}, "+2": {"no_atom_moved_in_this_functional": true, "nearest_atoms_Å": {"O": [1.91, 1.91, 2.13, 2.13, 2.13, 2.14]}, "largest_move_of_a_host_atom_Å": 0.26, "the_cell's_moment_μB": 2, "moment_on_the_guest_μB": 1.59, "highest_filled_orbital": {"eV": 0.51, "percent_on_the_guest": 49}, "lowest_empty_orbital": {"eV": 2.57, "percent_on_the_guest": 6}}}}, "HSE06": {"moments_and_shares": "Hirshfeld's and Voronoi's, in our DFT code", "by_charge": {"+3": {"is_settled": false, "nearest_atoms_Å": {"O": [1.79, 1.79, 2.05, 2.05, 2.06, 2.06]}, "largest_move_of_a_host_atom_Å": 0.3, "the_cell's_moment_μB": 1, "moment_on_the_guest_μB": 0.86, "highest_filled_orbital": {"eV": -0.31, "percent_on_the_guest": 0}, "lowest_empty_orbital": {"eV": 2.37, "percent_on_the_guest": 49}}, "+2": {"is_settled": false, "nearest_atoms_Å": {"O": [1.91, 1.91, 2.14, 2.14, 2.14, 2.14]}, "largest_move_of_a_host_atom_Å": 0.27, "the_cell's_moment_μB": 2, "moment_on_the_guest_μB": 1.66, "highest_filled_orbital": {"eV": 0.17, "percent_on_the_guest": 29}, "lowest_empty_orbital": {"eV": 3.68, "percent_on_the_guest": 1}}}}, "DD-RSH-CAM": {"moments_and_shares": "Hirshfeld's and Voronoi's, in our DFT code", "by_charge": {"+3": {"is_settled": false, "nearest_atoms_Å": {"O": [1.77, 1.77, 2.05, 2.05, 2.06, 2.06]}, "largest_move_of_a_host_atom_Å": 0.3, "the_cell's_moment_μB": 1, "moment_on_the_guest_μB": 1.11, "highest_filled_orbital": {"eV": -0.3, "percent_on_the_guest": 0}, "lowest_empty_orbital": {"eV": 3.63, "percent_on_the_guest": 46}}, "+2": {"is_settled": false, "nearest_atoms_Å": {"O": [1.9, 1.9, 2.15, 2.15, 2.15, 2.15]}, "largest_move_of_a_host_atom_Å": 0.27, "the_cell's_moment_μB": 2, "moment_on_the_guest_μB": 1.78, "highest_filled_orbital": {"eV": -0.18, "percent_on_the_guest": 8}, "lowest_empty_orbital": {"eV": 5.04, "percent_on_the_guest": 1}}}}}, "structure": {"host": {"relaxed_in": "r²SCAN", "relaxed_by": "our DFT code", "cell": {"a": 4.759, "c": 3.201}, "sites": [["Sn", "2a", 0, 0, 0], ["O", "4f", 0.3059, 0.3059, 0]], "starting_structure": "a measured one from the Crystallography Open Database"}, "defect_in_r²SCAN": {"supercell_vectors_Å": [[9.519, 0.0, 0.0], [0.0, 9.519, 0.0], [0.0, 0.0, 9.603]], "the_16_nearest_atoms_from_the_guest_by_charge_Å": {"+3": [["O", -1.0, 1.52, 0.0], ["O", 1.0, -1.52, 0.0], ["O", 1.28, 0.77, -1.41], ["O", -1.28, -0.77, 1.41], ["O", 1.28, 0.77, 1.41], ["O", -1.28, -0.77, -1.41], ["Sn", -2.68, 0.06, 0.0], ["Sn", 2.67, -0.06, 0.0], ["Sn", 0.03, 2.5, 1.64], ["Sn", -0.03, -2.5, 1.64], ["Sn", 0.03, 2.5, -1.64], ["Sn", -0.03, -2.5, -1.64], ["O", 0.95, 3.3, 0.0], ["O", -0.95, -3.3, 0.0], ["O", -0.91, 1.49, 3.17], ["O", -0.91, 1.49, -3.17]], "+2": [["O", -1.6, -1.05, 0.0], ["O", 1.6, 1.05, 0.0], ["O", -0.8, 1.33, -1.46], ["O", 0.8, -1.33, -1.46], ["O", 0.81, -1.33, 1.46], ["O", -0.81, 1.33, 1.46], ["Sn", 0.06, 2.63, 0.0], ["Sn", -0.07, -2.63, 0.0], ["Sn", -2.48, 0.01, 1.62], ["Sn", 2.48, -0.01, 1.62], ["Sn", -2.48, 0.01, -1.63], ["Sn", 2.48, -0.01, -1.63], ["O", 3.3, -0.95, 0.0], ["O", -3.3, 0.95, 0.0], ["O", -1.48, -0.91, 3.17], ["O", 1.48, 0.91, 3.17]]}}}, "notes": {"on all the methods": ["Charges from +4 to 0 were calculated, in a supercell of 72 atoms whose images lie 9.5 Å apart. There, at one mean-value k-point, away from Γ, VASP relaxed 41 defect structures with PBEsol, and then, with r²SCAN, the best at each charge that the defect held. A relaxation stops, often at its first step in the second functional, once it is predicted to gain under 4 meV more in the first or 8 meV in the second (16 after its first step), and that gain is counted. One that runs out of steps may have up to 50 meV left. The size correction (after Kumagai and Oba) uses a static permittivity of 9.6 to 12.0 by axis. Of the structures in PBEsol, 12 began from random places, at charges of +4, +3 and +2. Where PBEsol left other forms near the best there, the lowest few were relaxed in r²SCAN too. That stage found no clearly lower state that is counted.", "Only its likeliest places and some random ones were calculated, so a lower one may have been missed.", "A guest that takes a host atom's site, and leaves that atom between the others, can count as this defect too, but the search often misses such forms. The values aren't compared with those of the two as separate defects, which may cost less.", "Only the nearest neighbours are listed, so longer bonds may be left out.", "Every value leaves out spin–orbit coupling, which in r²SCAN hardly changes the host's gap.", "The host was relaxed with its symmetry kept. On a coarser k-mesh that both codes took, VASP's gap with the supercell's PAW files differs from our DFT code's in HSE06 by −0.016 eV (−0.5%), and in DD-RSH-CAM by −0.038 eV (−0.9%).", "DD-RSH-CAM's share of exact exchange comes from the electronic permittivity in r²SCAN, and wasn't made self-consistent. Fitted to the screening in the random-phase approximation on r²SCAN's bands, its inverse range is 1.46 Å⁻¹.", "The search can still miss a lower structure. In 91 settled defects of a random sample, twelve further random starting structures at each charge that they held lowered the least energy at some Fermi level by over 0.1 eV in 11, in r²SCAN's first supercell. The median of those falls was 0.4 eV (17% of the gap), and the largest 1.9 eV. Counting unstable charges too, 27 of 424 states fell by over 0.1 eV. This record's values include no such further random structures.", "To scale any error here, 0.1 eV is 3.5% of this crystal's gap in HSE06. The tests and other runs of ours that the methods' notes cite mostly used earlier builds of the programs."], "on r²SCAN": ["Aligned by the mean electrostatic potential, HSE06's valence-band top lies 0.92 eV below r²SCAN's, and its conduction-band bottom 0.13 eV above r²SCAN's, whose gap is 1.80 eV with the supercell's settings. Unless it is said below, a deep level stays put while those edges move, so its depth changes by that edge's shift.", "With r²SCAN, VASP also relaxed the states that are stable or nearly so in a larger supercell, of 144 atoms whose images lie 13.5 Å apart, and corrected them likewise. That changed their energies by −0.01 eV at +4, +0.02 eV at +3 and +0.05 eV at +2. The results include those changes, while the structures and the relaxation that follows a capture are the first cell's. Any other charge takes the change of the nearest one that was repeated. Counting from the valence-band top, the first cell alone gave (+3/+2) at 0.79 eV; (+2/+1) not settled; (+1/0) not settled.", "The level (+2/+1) isn't given: a further electron may well be held like the one before it, but this method can't show how deeply. It isn't known whether the defect can turn negative.", "At a charge of +2, with two unpaired electrons and 80% of the atoms' spin on one Ni, it has 6 O at 1.91 to 2.14 Å. At a charge of +3, with one unpaired electron and 73% of the atoms' spin on one Ni, it has 6 O at 1.82 to 2.06 Å.", "At a charge of +3 the defect can capture an electron from the conduction-band bottom, which frees 2.03 eV. The atoms then move, by 1.7 amu^½ Å in mass-weighted distance, and give 0.92 eV to phonons, so the emission peaks at 1.11 eV. Of that relaxation, 0.29 eV is the correction for the cell's size, mostly for the ions' polarisation beyond it. The motion and its forces are only those within the cell. By the forces that set off that motion, the phonons' mean energy is 69 meV, and so the Huang–Rhys factor is 13. That makes the band 0.59 eV wide at half its height in the cold, and 0.64 eV at 300 K. The two states' parabolas cross 0.33 eV up, which is the classical barrier to capture without light. Any error in HSE06's gap passes into these energies. Stiff modes rule the phonons' mean energy, so the Huang–Rhys factor is a lower bound. This isn't the light of a transition within Ni's own d or f shells, which wasn't calculated. In our tests of an earlier version of this method in GaN, emission peaks were 0.15 to 0.9 eV too low, or 4 to 26% of its gap.", "Where Ni has a partly filled d or f shell, its levels are less sure, since r²SCAN misplaces such a shell. At a charge of 0 a state with two unpaired electrons lay lowest in PBEsol, but had some of its charge in a band. So the one that was kept, with no unpaired electrons, may be an excited state, and that charge more stable than it seems.", "These further numbers aren't settled. By r²SCAN's own states, at +4, +3, +2, +1 and 0, (+2/+1) lies 0.40 eV inside the conduction band, and (+1/0) lies 0.96 eV inside the conduction band. A carrier in a wide orbital is counted from its band edge there, and moves with it from r²SCAN to HSE06. The energy of so spread an electron depends on the cell. At its one k-point, the perfect crystal's lowest empty level lies 0.98 eV above the conduction-band bottom.", "Whether a charge more negative than +1 is stable isn't known, since that turns on an energy that this method can't give.", "These numbers aren't settled, and are only for information. With the Fermi level at the valence-band top, the formation energy came out at −0.68 eV or less at a charge of +1 and 2.15 eV or less at 0. A bound isn't a run's energy, but that of the next charge with a weakly bound carrier added.", "With the Fermi level less than 1.72 eV above the valence-band top its energy is below zero, so it would form until it had pushed the Fermi level back.", "At a charge of +4, where it isn't stable, the last carriers may be the band's own, which only so small a cell holds near the defect. The size correction reaches 3.3 eV in the first supercell, so the energy at a charge of +4 and +3 is less sure. The level (+3/+2) lies inside r²SCAN's own valence band, and would leave the gap if it moved with that edge to HSE06's. HSE06 often makes so wide a gap too narrow, by a few tenths of an eV or, in the widest, by over 2 eV, so levels may lie further from one edge or both than is given, and one just inside the true gap may be missed. The edges' error also passes into the formation energies of charged states, and of those with a shallow or localised carrier.", "The chemical potentials rest on energies at 0 K in r²SCAN, by our DFT code, of the elements, the host and any competing phases, each relaxed within its symmetry and searched for lower magnetic states in small cells. Those phases were picked from lists of known and predicted crystals by earlier calculations and learned potentials' estimates, so one may have been missed. Unmeasured cells that seem to be only the host with a little of the guest weren't counted."], "on HSE06": ["Our DFT code then relaxed the perfect cell and seven of the defect's structures in HSE06, on the same lattice. The perfect cell's atoms hardly moved. The valence-band top and the gap of 2.86 eV are HSE06's by our DFT code for the crystal's own cell, whose atoms were relaxed likewise, but on a k-mesh and with its symmetry kept. That widened the gap by 0.01 eV.", "At each structure's end our DFT code searched for a lower electronic state, with the net spin free. The atoms were held in that search, so it can miss a state that is lower only once they have moved. At a charge of 0 it found a state 0.44 eV lower, with a net moment of 2.0 μB, which isn't counted, since a carrier is in a band or a wide orbital there, which gains too much by exchange with itself in so small a cell.", "At a charge of +4 the defect was also relaxed from the structure and spin that it has in DD-RSH-CAM, which gave the state that counts, whose gain on relaxing is from there.", "With r²SCAN, VASP also relaxed the states that are stable or nearly so in a larger supercell, of 144 atoms whose images lie 13.5 Å apart, and corrected them likewise. That changed their energies by −0.01 eV at +4, +0.02 eV at +3 and +0.05 eV at +2. HSE06 wasn't run in that cell, and its energies at those charges are given the same changes. Any other charge takes the change of the nearest one that was repeated.", "As the Fermi level rises through the gap, the defect's charge seems to go from +3 to +2, then +1, then 0. (+3/+2) lies 0.40 eV above the valence-band top and 2.46 eV below the conduction-band bottom. (+2/+1) isn't settled: at a charge of +1, a further electron may well be held like the one before it, but this method can't show by how much. (+1/0) isn't settled: at a charge of +1, a further electron may well be held like the one before it, but this method can't show by how much. It isn't known whether the defect can turn negative.", "Counting from the valence-band top, the study from r²SCAN's energies, in HSE06's gap of 2.85 eV on r²SCAN's structure, has (+3/+2) at 0.82 eV; (+2/+1) not settled; (+1/0) not settled. Not all of that study's levels are settled.", "At a charge of +2, with two unpaired electrons and 83% of the atoms' spin on one Ni, it has 6 O at 1.91 to 2.14 Å. At a charge of +3, with one unpaired electron and 74% of the atoms' spin on one Ni, it has 6 O at 1.79 to 2.06 Å.", "In HSE06 some of the charge is in a band at a charge of +1, so that state is left out.", "The defect's own relaxation in HSE06 gained 0.05 eV at +4, 0.03 eV at +3, 0.01 eV at +2 and 0.05 eV at 0.", "At a charge of +3 the defect can capture an electron from the conduction-band bottom, which frees 2.46 eV. The atoms then move, by 1.6 amu^½ Å in mass-weighted distance, and give 1.08 eV to phonons, so the emission peaks at 1.39 eV. Of that relaxation, 0.27 eV is the correction for the cell's size, mostly for the ions' polarisation beyond it. The motion and its forces are only those within the cell. By the forces that set off that motion, the phonons' mean energy is 76 meV, and so the Huang–Rhys factor is 14. That makes the band 0.67 eV wide at half its height in the cold, and 0.71 eV at 300 K. The two states' parabolas cross 0.45 eV up, which is the classical barrier to capture without light. Any error in HSE06's gap passes into these energies. Stiff modes rule the phonons' mean energy, so the Huang–Rhys factor is a lower bound. This isn't the light of a transition within Ni's own d or f shells, which wasn't calculated. This hybrid's light, as it's calculated here, wasn't checked against measurement.", "Where Ni has a partly filled d or f shell, its levels are less sure, since its starting structures and spins come from semilocal functionals, and a hybrid too can misplace such a shell.", "These further numbers aren't settled. States at a charge of +1 and 0 aren't counted, since some of the charge is in a band. If they are counted, then by HSE06's own states, at +4, +3, +2, +1 and 0, (+2/+1) lies 0.33 eV inside the conduction band, and (+1/0) lies 0.56 eV inside the conduction band. The energy of so spread an electron depends on the cell. At its one k-point, the perfect crystal's lowest empty level lies 1.00 eV above the conduction-band bottom, and the electron gains up to 0.15 eV by exchange with itself.", "HSE06 often makes so wide a gap too narrow, by a few tenths of an eV or, in the widest, by over 2 eV, so levels may lie further from one edge or both than is given, and one just inside the true gap may be missed."], "on DD-RSH-CAM": ["Our DFT code then relaxed the perfect cell and seven of the defect's structures in DD-RSH-CAM, on the same lattice. The perfect cell's atoms moved by up to 0.01 Å, which gained 0.02 eV, and the defect's structures were given the same moves beforehand. The valence-band top and the gap of 4.14 eV are DD-RSH-CAM's by our DFT code for the crystal's own cell, whose atoms were relaxed likewise, but on a k-mesh and with its symmetry kept. That widened the gap by 0.02 eV. DD-RSH-CAM's share of exact exchange falls from 100% at short range to 24% at long range, which is the inverse of the crystal's electronic permittivity, and is half way between at 0.3 Å.", "At each structure's end our DFT code searched for a lower electronic state, with the net spin free. The atoms were held in that search, so it can miss a state that is lower only once they have moved. At a charge of +4 the state that counts is that search's, with opposed moments and no net spin, and lies 0.13 eV below the state with no net spin from which the search began, which is part of its gain on relaxing.", "At a charge of +4 the defect was also relaxed from the structure and spin that it has in HSE06, which gave no clearly lower state that it holds tightly.", "With r²SCAN, VASP also relaxed the states that are stable or nearly so in a larger supercell, of 144 atoms whose images lie 13.5 Å apart, and corrected them likewise. That changed their energies by −0.01 eV at +4, +0.02 eV at +3 and +0.05 eV at +2. DD-RSH-CAM wasn't run in that cell, and its energies at those charges are given the same changes. Any other charge takes the change of the nearest one that was repeated.", "As the Fermi level rises through the gap, the defect's charge seems to go from +3 to +2, then +1, then 0. (+3/+2) lies 0.46 eV above the valence-band top and 3.68 eV below the conduction-band bottom. (+2/+1) isn't settled: at a charge of +1, a further electron may well be held like the one before it, but this method can't show by how much. (+1/0) isn't settled: at a charge of +1, a further electron may well be held like the one before it, but this method can't show by how much. It isn't known whether the defect can turn negative.", "Counting from the valence-band top, the study from r²SCAN's energies, in HSE06's gap of 2.9 eV, has (+3/+2) at 0.82 eV; (+2/+1) not settled; (+1/0) not settled. That puts (+3/+2) 2.03 eV below HSE06's conduction-band bottom. Not all of that study's levels are settled.", "At a charge of +2, with two unpaired electrons and 89% of the atoms' spin on one Ni, it has 6 O at 1.90 to 2.15 Å. At a charge of +3, with one unpaired electron and 81% of the atoms' spin on one Ni, it has 6 O at 1.77 to 2.06 Å.", "In DD-RSH-CAM some of the charge is in a band at a charge of +1 and 0, so those are left out.", "The defect's own relaxation in DD-RSH-CAM gained 0.37 eV at +4, 0.10 eV at +3 and 0.04 eV at +2.", "At a charge of +3 the defect can capture an electron from the conduction-band bottom, which frees 3.68 eV. The atoms then move, by 1.6 amu^½ Å in mass-weighted distance, and give 1.24 eV to phonons, so the emission peaks at 2.44 eV. Of that relaxation, 0.29 eV is the correction for the cell's size, mostly for the ions' polarisation beyond it. The motion and its forces are only those within the cell. By the forces that set off that motion, the phonons' mean energy is 80 meV, and so the Huang–Rhys factor is 15. That makes the band 0.74 eV wide at half its height in the cold, and 0.78 eV at 300 K. The two states' parabolas cross 1.2 eV up, which is the classical barrier to capture without light. Any error in DD-RSH-CAM's gap passes into these energies. Stiff modes rule the phonons' mean energy, so the Huang–Rhys factor is a lower bound. This isn't the light of a transition within Ni's own d or f shells, which wasn't calculated. This hybrid's light, as it's calculated here, wasn't checked against measurement.", "Where Ni has a partly filled d or f shell, its levels are less sure, since its starting structures and spins come from semilocal functionals, and a hybrid too can misplace such a shell.", "These further numbers aren't settled. States at a charge of +1 and 0 aren't counted, since some of the charge is in a band. If they are counted, then by DD-RSH-CAM's own states, at +4, +3, +2, +1 and 0, (+2/+1) lies 0.09 eV inside the conduction band, and (+1/0) lies 0.29 eV inside the conduction band. The energy of so spread an electron depends on the cell. At its one k-point, the perfect crystal's lowest empty level lies 1.07 eV above the conduction-band bottom, and the electron gains up to 0.45 eV by exchange with itself.", "In our tests on oxides of Zn, Cd or main-group metals, DD-RSH-CAM's gap was usually wider than the measured one, in nine of them by 0.7 eV on average. So this gap may be too wide, and levels may lie nearer one edge or both than is given."]}, "run_times": ["HSE06 single point, with a search for lower states, in our DFT code (72 atoms): 282 s on 8 vCPUs (AMD EPYC).", "HSE06 relaxation, with a search for lower states, in our DFT code, 2 runs (72 to 73 atoms): 135 to 709 s each on 8 vCPUs (AMD EPYC, Intel Xeon).", "HSE06 band edges of the host in our DFT code (6 atoms): 7 s on 16 vCPUs (AMD EPYC).", "HSE06 relaxation of the host's own cell in our DFT code (6 atoms): 16 s on 8 vCPUs (AMD EPYC).", "HSE06 band edges of the host in our DFT code (6 atoms): 15 s on 8 vCPUs (AMD EPYC).", "HSE06 relaxation, with a search for lower states, in our DFT code, 7 runs (73 atoms): 20 to 43 s each on one H200.", "DD-RSH-CAM single point, with a search for lower states, in our DFT code (72 atoms): 334 s on 8 vCPUs (AMD EPYC).", "DD-RSH-CAM relaxation, with a search for lower states, in our DFT code, 2 runs (72 to 73 atoms): 217 to 2,588 s each on 8 vCPUs (AMD EPYC, Intel Xeon).", "DD-RSH-CAM band edges of the host in our DFT code (6 atoms): 11 s on 16 vCPUs (AMD EPYC).", "DD-RSH-CAM relaxation of the host's own cell in our DFT code (6 atoms): 16 s on 8 vCPUs (AMD EPYC).", "DD-RSH-CAM band edges of the host in our DFT code (6 atoms): 15 s on 8 vCPUs (AMD EPYC).", "DD-RSH-CAM relaxation, with a search for lower states, in our DFT code, 7 runs (73 atoms): 41 to 63 s each on one H200.", "HSE06 single point, with a search for lower states, in our DFT code (73 atoms): 17 s on one H200.", "DD-RSH-CAM single point, with a search for lower states, in our DFT code (73 atoms): 30 s on one H200.", "HSE06 single point of a reference in our DFT code (1 atoms): 104 s on 8 vCPUs (AMD EPYC).", "r²SCAN single point, with a search for lower states, in our DFT code, 3 runs (72 to 73 atoms): 32 to 55 s each on 8 vCPUs (AMD EPYC).", "r²SCAN single point of a reference in our DFT code (1 atoms): 5 s on 8 vCPUs (AMD EPYC)."]}